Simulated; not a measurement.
{"title": "Dissociative adsorption, on bare GaN(10-10): MeOH dissociates at a bond to H", "sort": "dissociative adsorption", "process": "Steps of this sort occur in chemical vapour and atomic layer deposition. These molecules and this surface are one of many combinations that were calculated for comparison, and need not be a working process.", "equation": "MeOH → OMe* + H*", "notation": "A star marks what is bound to the surface.", "surface": "bare GaN(10-10)", "molecules": ["MeOH, methanol"], "series": [{"series": "on several surfaces: MeOH dissociates at a bond to H", "what_changes": "the surface", "here": "bare GaN(10-10)"}, {"series": "on bare GaN(10-10): HY dissociates at a bond to H", "what_changes": "the molecule HY", "here": "MeOH"}], "method": {"slab": "The slab was cut from the bulk crystal, with 4 bilayers and a bare, relaxed back. The lowest 2 are held. The cell has r²SCAN+rVV10's own lattice constants. For this record DFT relaxed all but the 48 held atoms of the slab's 96 (Ga₄₈N₄₈), in a periodic cell of 10.85 by 10.35 Å at 118° (0.99 nm²) that is 27.5 Å high.", "dft": "Plane-wave PAW DFT in our DFT code, with a cutoff of 540 eV (around which the plane waves fade out), the Γ point alone, Gaussian smearing of 0.01 eV and a dipole correction. Each gas is one molecule in a box, at the same cutoff. Structures were converged on r²SCAN+rVV10's own forces, to 0.03 eV/Å unless a doubt says otherwise, by our optimiser, in which a learned potential only chooses the next point. Each energy is then a single point with a search for lower electronic states, magnetic ones included. The values in HSE06-D3(BJ), rev-vdW-DF2, RPBE and ωB97M-V are such single points on r²SCAN+rVV10's structures, and not those methods' own minima or saddles. RPBE has no dispersion term, so can put a state that dispersion binds, as it does a large adsorbed molecule, far too high.", "search": "Paths were searched with the potential PET-MAD (PET-MAD-S 1.6, learned from r²SCAN without spin), with D3(BJ) added. From 4 choices of reacting atoms it relaxed 209 poses with the bonds half made, tried to climb from 32 of them to saddles, and drove the bonds from 20 other starts, and found 37 paths, repeats included. The choices were of these sorts: with the molecule's H brought to an N atom bonded to three Ga, and its O to a Ga atom bonded to three N, across the bond between those; with the molecule's H brought to an N atom bonded to three Ga, and its O to a Ga atom bonded to three N; with the molecule's H brought to an N atom bonded to four Ga, and its O to a Ga atom bonded to three N, across the bond between those. A second learned potential made 143 further searches for saddles and relaxed 200 poses of the adsorbed gas. The path that is given began as the second potential's proposal. 6 of the lowest paths were then tried in DFT. The record gives one that runs downhill from the gas if there is one, and otherwise the lowest, preferring those without side reactions. A lower path, or another reaction altogether, may exist. Any barrier between the gas and the path's start wasn't searched for in DFT.", "zero_point_terms": "They are harmonic, from the vibrations of 14 atoms at and around the reacting bonds, with all the others held. Each is for r²SCAN+rVV10's own states, and needn't suit a method whose value is between others.", "warnings": "The optimiser's points go through the program's interface for dynamics, which can warn of a trajectory's energy whenever the search jumps to an unrelated structure. A real change of electronic state at a given structure shows against its single point, and is then listed as a doubt."}, "known_errors": ["This sort of step missed our check against measurements. Against 2 measured activation energies of water's and methanol's sticking on Si(001), with zero-point terms added, r²SCAN+rVV10 was off by 0.45 eV on average (123% of their mean size), and too low in each. On the same structures the error was 0.27 eV (74%) in HSE06-D3(BJ), 0.33 eV (92%) in rev-vdW-DF2, 0.15 eV (40%) in RPBE. An apparent activation energy of sticking is only a rough measure of the saddle's energy from the gas. No precursor was checked.", "In 97 random steps of this kind, searched with one potential, a second search with twice the tries found a path more than 0.1 eV lower, or one with no barrier, in 16, where barriers averaged 0.9 eV. Three slower ones hadn't ended, and neither search can find a mechanism that wasn't among its routes.", "On our structures, mostly of non-metals, VASP's single points repeated 133 of r²SCAN+rVV10's barriers to 0.008 eV on average (1% of their mean size), and 159 reaction energies to 0.012 eV (1%). A finer k-mesh moved such values by under 0.01 eV on average (under 1%), and by 0.17 eV at most.", "Energies are electronic ones, extrapolated to no smearing, with no zero-point, thermal or entropy terms and no spin–orbit coupling. They hold for this slab and coverage, and the slab's size wasn't varied for this case."], "reacting_bonds": {"site_and_mechanism": "with the molecule's H brought to an N atom bonded to three Ga, and its O to a Ga atom bonded to three N", "bonds_to_form": ["H102–N93", "O98–Ga88"], "bonds_to_break": ["H102–O98"]}, "outcome": "No barrier was found along this path. DFT followed it downhill to the reacted state. It starts 0.38 eV below the reactants apart, with the gas's nearest atom 2.9 Å from one of the surface's. The gas can also stay whole, as the adsorbed complex, and the barrier from that is unknown.", "values": [{"quantity": "barrier from the path's start to its end", "definition": "No saddle was found, in r²SCAN+rVV10. The other methods didn't test that.", "eV": {"r²SCAN+rVV10": 0.0}}, {"quantity": "adsorption energy", "definition": "The energy of the adsorbed complex less that of the reactants apart. It's negative where the gas binds, before it reacts. Only places near the reacting sites were searched.", "eV": {"r²SCAN+rVV10": -1.23, "HSE06-D3(BJ)": -1.18, "rev-vdW-DF2": -1.05, "RPBE": -0.51, "ωB97M-V": -1.23}, "agreement": "The slab's 4 methods with dispersion agree on the sign, and span 0.18 eV, or 15% of r²SCAN+rVV10's value. RPBE, without dispersion, has the same sign as r²SCAN+rVV10.", "zero_point_term_to_add_eV": {"r²SCAN+rVV10": 0.08}}, {"quantity": "reaction energy", "definition": "The energy of the path's end less that of the reactants apart. It's negative where the step releases energy. The product is the minimum in which this path ends, and may not be the lowest.", "eV": {"r²SCAN+rVV10": -2.16, "HSE06-D3(BJ)": -2.12, "rev-vdW-DF2": -1.94, "RPBE": -1.37, "ωB97M-V": -2.16}, "agreement": "The slab's 4 methods with dispersion agree on the sign, and span 0.22 eV, or 10% of r²SCAN+rVV10's value. RPBE, without dispersion, has the same sign as r²SCAN+rVV10.", "zero_point_term_to_add_eV": {"r²SCAN+rVV10": 0.04}}, {"quantity": "reaction energy to the lowest product found", "definition": "The same equation's energy, to the lowest product of a separate search over sites and conformers, which a learned potential proposed and DFT relaxed. No path to that product was calculated. This case's series take this value. Its route or site, before it relaxed: with the molecule's H brought to an N atom bonded to three Ga, and its O to a Ga atom bonded to three N, across the bond between those. In it Ga87 is bonded to O98, N83, N81 and N93; N93 is bonded to H102, Ga76, Ga78 and Ga87; O98 is bonded to C97 and Ga87; H102 is bonded to N93.", "eV": {"r²SCAN+rVV10": -2.45, "HSE06-D3(BJ)": -2.42, "rev-vdW-DF2": -2.19, "RPBE": -1.6, "ωB97M-V": -2.44}, "agreement": "The slab's 4 methods with dispersion agree on the sign, and span 0.26 eV, or 11% of r²SCAN+rVV10's value. RPBE, without dispersion, has the same sign as r²SCAN+rVV10."}], "notes": ["DFT's first path had no barrier, and ended on the surface, before anything left, at -2.16 eV from the reactants apart in r²SCAN+rVV10. It then tried the proposed paths whose products the potential put lower. That gave a path whose saddles and end reach -1.07 eV, and whose last energy, with any further reactions, is -2.45 eV. It was less sound or not clearly better, so this record gives the first. The first's last energy is -2.16 eV."], "states": {"about": "All of these are r²SCAN+rVV10's, unless a key names another method. An atom's number is its place in the cell, and a bonded neighbour is any atom within about 1.3 times the sum of the covalent radii, which at a saddle can be a mere contact. Energies count from the surface before the step, with any arriving gas far away. Stiff vibrations are the harmonic ones above 1300 cm⁻¹, of the atoms around the reacting bonds alone. A slab's gap and edges are those of the whole thin slab at its k-points, surface states and underside included, so they aren't the material's own. Where a molecule has no bound empty level, its LUMO is a state of its box. The dipole is the whole cell's, and is positive where its positive end is on top.", "in_order": [{"state": "the surface before the step", "is": "a minimum", "bonded_neighbours_Å": {"Ga88": "N94 1.81, N84 1.90, N82 1.90", "N93": "Ga87 1.81, Ga78 1.88, Ga76 1.88"}, "bader_charges_e": {"Ga88": 1.56, "N93": -1.59}, "gap_eV": {"r²SCAN+rVV10": 1.96, "HSE06-D3(BJ)": 2.84}, "band_edges_from_the_vacuum_eV": {"r²SCAN+rVV10": {"highest_filled": -5.85, "lowest_empty": -3.89}, "HSE06-D3(BJ)": {"highest_filled": -6.27, "lowest_empty": -3.43}}, "dipole_e_Å": 0.0}, {"state": "the arriving gas", "is": "a molecule of CH₄O", "lengths_Å": {"H102–O98": 0.96}, "stiff_vibrations_per_cm": [1376, 1474, 1495, 1508, 2990, 3036, 3114, 3831], "bonded_neighbours_Å": {"O98": "H102 0.96, C97 1.42", "H102": "O98 0.96"}, "bader_charges_e": {"O98": -1.11, "H102": 0.56}, "homo_lumo_gap_eV": {"r²SCAN+rVV10": 6.43, "HSE06-D3(BJ)": 7.07}}, {"state": "the adsorbed complex", "is": "a minimum off the path, the lowest that was found with the gas whole, which may lie at another site", "energy_eV": -1.23, "lengths_Å": {"H102–O98": 0.97, "O98–Ga87": 2.04, "H102–Ga87": 2.37}, "stiff_vibrations_per_cm": [1342, 1462, 1496, 1501, 3021, 3108, 3136, 3655], "bonded_neighbours_Å": {"Ga87": "N93 1.85, N81 1.91, N83 1.92, O98 2.04", "O98": "H102 0.97, C97 1.45, Ga87 2.04", "H102": "O98 0.97"}, "bader_charges_e": {"Ga87": 1.69, "O98": -1.17, "H102": 0.61, "sum over the atoms from the gas": 0.04}, "gap_eV": {"r²SCAN+rVV10": 1.98, "HSE06-D3(BJ)": 2.85}, "dipole_e_Å": 0.49, "other_bonds_since_the_reactants": "Ga87–O98 formed"}, {"state": "the path's start", "is": "no minimum, but the point from which DFT's free relaxation began, as the potential's search placed it", "energy_eV": -0.38, "lengths_Å": {"H102–N93": 2.93, "O98–Ga88": 3.4, "H102–O98": 0.96}}, {"state": "the path's end", "is": "a minimum", "energy_eV": -2.16, "lengths_Å": {"H102–N93": 1.03, "O98–Ga88": 1.84, "H102–O98": 2.1}, "stiff_vibrations_per_cm": [1460, 1466, 1488, 2776, 2982, 3040, 3327], "bonded_neighbours_Å": {"Ga88": "O98 1.84, N94 1.87, N84 1.97, N82 1.99", "N93": "H102 1.03, Ga87 1.88, Ga78 1.97, Ga76 1.97", "O98": "C97 1.40, Ga88 1.84", "H102": "N93 1.03"}, "bader_charges_e": {"Ga88": 1.74, "N93": -1.51, "O98": -1.22, "H102": 0.45, "sum over the atoms from the gas": -0.25}, "gap_eV": {"r²SCAN+rVV10": 1.73, "HSE06-D3(BJ)": 2.61}, "dipole_e_Å": 0.02}]}, "structures": {"about": "Positions in Å of the reacting groups and the atoms that hold them, with the vacuum along +z. The slab is periodic in its plane, so two bonded atoms may be printed a cell apart. The minima and saddles are r²SCAN+rVV10's.", "the path's start": "Ga76 2.80 1.51 14.35; Ga78 5.58 3.02 14.35; N82 1.87 3.22 14.26; N84 4.65 4.72 14.26; Ga87 5.34 0.14 14.88; Ga88 2.87 4.69 14.94; N93 4.49 1.71 15.17; N94 2.02 6.27 15.14; C97 2.59 3.25 19.39; O98 3.15 3.44 18.09; H99 3.36 3.08 20.14; H100 2.06 4.17 19.64; H101 1.88 2.42 19.41; H102 3.57 2.61 17.81", "the path's end": "Ga76 2.73 1.53 14.27; Ga78 5.62 3.09 14.27; N82 1.87 3.23 14.21; N84 4.64 4.73 14.24; Ga87 5.39 0.05 14.87; Ga88 2.91 4.63 15.18; N93 4.50 1.69 15.11; N94 2.02 6.26 15.14; C97 2.18 3.52 17.57; O98 3.30 3.75 16.76; H99 2.49 3.05 18.51; H100 1.62 4.44 17.80; H101 1.46 2.80 17.10; H102 4.31 2.05 16.05"}, "run_times": ["search for the step's paths with the learned potential PET-MAD and D3(BJ) (102 atoms): 4,216 s on 16 vCPUs (AMD EPYC).", "first guesses at the step's saddles with the learned potential PET-MAD and D3(BJ) (102 atoms): 262 s on 16 vCPUs (AMD EPYC).", "searches for saddles and their ends with a learned potential, and not DFT, 3 runs (102 atoms): 12 to 126 s each on one shared H100.", "turning groups about their bonds, with no energies: 2 s on 4 vCPUs (AMD EPYC).", "relaxations with a learned potential, and not DFT, 2 runs (102 atoms): 24 to 37 s each on one shared H100.", "checks of the proposed structures with the learned potential PET-MAD and D3(BJ), 2 runs (102 atoms): 15 to 102 s each on 8 vCPUs (Intel Xeon).", "r²SCAN+rVV10 relaxation in our DFT code, with the learned potential PET-MAD choosing the steps, 8 runs (96 to 102 atoms): 23 to 222 s each on 16 vCPUs (AMD EPYC, Intel Xeon).", "r²SCAN+rVV10 single point in our DFT code, with a search for lower electronic states, 13 runs (96 to 102 atoms): 42 to 171 s each on 16 vCPUs (AMD EPYC, AMD EPYC 9755, Intel Xeon).", "r²SCAN+rVV10 relaxation of a molecule in our DFT code, with the learned potential PET-MAD choosing the steps (6 atoms): 16 s on 8 vCPUs (AMD EPYC).", "r²SCAN+rVV10 single point of a molecule in our DFT code, with a search for lower electronic states (6 atoms): 18 s on 8 vCPUs (AMD EPYC).", "r²SCAN+rVV10 search for saddles and their ends in our DFT code, with the learned potential PET-MAD choosing the steps, 2 runs (102 atoms): 1,269 to 1,665 s each on 16 vCPUs (AMD EPYC, Intel Xeon).", "search for the lowest product with the learned potential PET-MAD and D3(BJ) (102 atoms): 244 s on 16 vCPUs (Intel Xeon).", "rev-vdW-DF2 single point in our DFT code, with a search for lower electronic states, 2 runs (96 to 102 atoms): 65 to 98 s each on 16 vCPUs (Intel Xeon).", "RPBE single point in our DFT code, with a search for lower electronic states, 2 runs (96 to 102 atoms): 27 to 46 s each on 16 vCPUs (Intel Xeon).", "HSE06-D3(BJ) single point in our DFT code, with a search for lower electronic states, 2 runs (96 to 102 atoms): 13 to 25 s each on one H100.", "ωB97M-V single point in our DFT code, with a search for lower electronic states, 2 runs (96 to 102 atoms): 21 to 24 s each on one H100.", "rev-vdW-DF2 single point of a molecule in our DFT code, with a search for lower electronic states (6 atoms): 13 s on 8 vCPUs (AMD EPYC).", "RPBE single point of a molecule in our DFT code, with a search for lower electronic states (6 atoms): 7 s on 8 vCPUs (AMD EPYC).", "HSE06-D3(BJ) single point of a molecule in our DFT code, with a search for lower electronic states (6 atoms): 14 s on 8 vCPUs (AMD EPYC).", "ωB97M-V single point of a molecule in our DFT code, with a search for lower electronic states (6 atoms): 165 s on 8 vCPUs (Intel Xeon).", "rev-vdW-DF2 single points on 2 structures in our DFT code, with a search for lower electronic states (102 atoms): 76 s on 16 vCPUs (AMD EPYC).", "RPBE single points on 2 structures in our DFT code, with a search for lower electronic states (102 atoms): 283 s on 16 vCPUs (Intel Xeon).", "HSE06-D3(BJ) single points on 2 structures in our DFT code, with a search for lower electronic states (102 atoms): 27 s on one H100.", "ωB97M-V single points on 2 structures in our DFT code, with a search for lower electronic states (102 atoms): 55 s on one H100.", "r²SCAN+rVV10 force constants by finite differences in our DFT code, 7 runs (96 to 102 atoms): 213 to 1,182 s each on 16 vCPUs (AMD EPYC, Intel Xeon).", "r²SCAN+rVV10 force constants by finite differences in our DFT code (6 atoms): 66 s on 8 vCPUs (AMD EPYC).", "rev-vdW-DF2 single points on 3 structures in our DFT code, with a search for lower electronic states (102 atoms): 128 s on 16 vCPUs (AMD EPYC).", "RPBE single points on 3 structures in our DFT code, with a search for lower electronic states (102 atoms): 68 s on 16 vCPUs (AMD EPYC).", "HSE06-D3(BJ) single points on 3 structures in our DFT code, with a search for lower electronic states (102 atoms): 41 s on one H100.", "ωB97M-V single points on 3 structures in our DFT code, with a search for lower electronic states (102 atoms): 67 s on one H100."]}